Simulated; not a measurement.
{"reaction": "TiCp(OEt)3 → TiCp(OEt)2 + OEt", "what": "Loss of OEt from (cyclopentadienyl)triethoxotitanium as a radical, in the gas", "ligands": {"Cp": "cyclopentadienyl", "OEt": "ethoxo"}, "about": "Each species is calculated as one uncharged molecule in vacuum, in its lowest form found, whatever its form in a real solid, liquid or vapour. Molecules are chosen to fill series, and some have never been made.", "series": ["Loss of OEt from MCp(OEt)3 as a radical, in the gas", "Loss of X from TiCpX3 as a radical, in the gas", "Loss of OEt from Ti(OEt)3Z as a radical, in the gas", "Loss of OEt from Ti(OEt)ₙCp₄₋ₙ as a radical, in the gas"], "method": {"program": "The DFT code, in Gaussian basis sets, with all electrons and scalar relativity (X2C).", "structures": "Shapes, conformers and spins were searched with the learned potential OrbMol-v2. The lowest few of each spin were then relaxed in PBE0-D3(BJ), which also gave the harmonic vibrations. That used x2c-TZVPPall on C and H, and the energies' basis on other atoms.", "energies": "Single points on those structures, each with a search for lower electronic states, in x2c-TZVPPall (quadruple zeta from K on) with added diffuse functions, and with no counterpoise correction. Open shells are unrestricted, and so is a singlet where that lowers it. Each species has the spin that is lowest in ωB97M-V, which is the main method. ωB97M(2) is a double hybrid. Its second-order term can fail badly for a partly filled d shell, above all in the first row.", "CCSD(T)": "On restricted Hartree–Fock orbitals, in x2c-TZVPPall, plus MP2's change on going to x2c-QZVPPall with added diffuse functions. Hf to Hg instead have cc-pwCVTZ-PP and cc-pwCVQZ-PP, with core potentials. The valence is correlated, with any shells just under it, and the rest is frozen. It isn't extrapolated to a complete basis.", "thermal_terms": "An ideal gas at 1 bar, of rigid rotors with PBE0-D3(BJ)'s unscaled harmonic vibrations. The entropy of modes under about 100 cm⁻¹ is damped by Grimme's formula. Only one conformer counts, so entropies and free energies of floppy molecules are rough. All the methods share these terms, and the spin–orbit shift.", "charges_and_bond_orders": "Intrinsic charges and spin populations come from the DFT code's own form of intrinsic atomic orbitals, and bond orders are Wiberg–Mayer indices in similar orbitals.", "spin_orbit_coupling": "Only degenerate radicals' first-order lowering is counted, from their PBE0 orbitals, or for a free atom from the DFT code's built-in PBE atom."}, "check_against_measurements": "This reaction counts as unchecked, as the check had too few cases like it. On 30 measured transition metals' bond enthalpies (nearly all to F, Cl or methyl, and none of them to Zr or Hf), ωB97M-V is off by a mean of 18 kJ/mol (4.8%), and passes the marks that were set beforehand.", "check_of_the_search": "Of 139 random reactions that were searched again, with 2.5 times the effort and other random starts, 0 of 263 species and 2 of 32 saddles came out over 4 kJ/mol lower. The largest fall in a barrier was 41 kJ/mol (13%). The reaction enthalpies moved by a mean of 0.1 kJ/mol (0.04%). That leaves out 1 whose repeat hadn't ended.", "doubts": ["Some of these results are doubtful; see the notes after them."], "products_less_reactants": {"enthalpy_at_298_K_kJ_per_mol": {"ωB97M-V": 330.8, "PBE0-D3(BJ)": 330.9, "r²SCAN-D4": 355.7, "ωB97M(2)": 359.4, "CCSD(T)": 367.9}, "agreement": "The 5 values agree on its sign. They span 37 kJ/mol, or 11% of ωB97M-V's.", "its_parts_kJ_per_mol": {"ωB97M-V electronic energy": 345.5, "spin–orbit shift": 0.0, "PBE0-D3(BJ) zero-point energy": -17.6, "heating to 298 K": 2.9}, "PBE0-D3(BJ)_entropy_at_298_K_J_per_mol_K": 210, "ωB97M-V_Gibbs_energy_at_1_bar_kJ_per_mol": {"298 K": 268, "500 K": 224, "700 K": 181}, "D3(BJ)_dispersion's_part_of_PBE0's_value_kJ_per_mol": 22.4}, "the_broken_bond_in_PBE0-D3(BJ)": {"ligand": "OEt", "distances_Å": {"Ti–O": 1.808}, "bond_order": 0.97, "relaxed_force_constant_N_per_m": 315, "ligand's_intrinsic_charge_e": -0.36, "ligand's_Bader_charge_e": -0.58, "electronic_energy_to_part_the_unrelaxed_fragments_kJ_per_mol": 399, "their_relaxation_afterwards_kJ_per_mol": {"the rest": -48, "the ligand": -5}}, "ceilings_on_the_rate": {"method": "A rough ceiling, as no path was searched: the equilibrium constant, times the rate at which the two products would rejoin if every collision of hard spheres 5 Å across did so, and at most kT/h. A barrier to rejoining, a change of spin or the need to line up makes the real rate lower, perhaps by powers of ten. It's the forward rate alone, in the high-pressure limit, so a small molecule at a reactor's pressure can be far slower, and a surface far faster. The rates aren't checked against measurements, and an error of 10 kJ/mol changes one 8-fold at 300 °C. The methods share their entropies, whose error can be tenfold too, and isn't in the spread.", "200 °C": {"log10_of_the_rate_per_s": {"ωB97M-V": -15.6, "PBE0-D3(BJ)": -15.6, "r²SCAN-D4": -18.4, "ωB97M(2)": -18.8, "CCSD(T)": -19.7}, "spread_across_methods_in_powers_of_ten": 4.1, "in_ωB97M-V": {"set_by": "the products' parting", "ΔH_kJ_per_mol": 330, "log10_of_the_prefactor_of_exp(−ΔH/RT)_per_s": 20.8}}, "300 °C": {"log10_of_the_rate_per_s": {"ωB97M-V": -9.3, "PBE0-D3(BJ)": -9.3, "r²SCAN-D4": -11.5, "ωB97M(2)": -11.9, "CCSD(T)": -12.6}, "spread_across_methods_in_powers_of_ten": 3.4, "in_ωB97M-V": {"set_by": "the products' parting", "ΔH_kJ_per_mol": 329, "log10_of_the_prefactor_of_exp(−ΔH/RT)_per_s": 20.7}}, "400 °C": {"log10_of_the_rate_per_s": {"ωB97M-V": -4.8, "PBE0-D3(BJ)": -4.8, "r²SCAN-D4": -6.7, "ωB97M(2)": -7.0, "CCSD(T)": -7.7}, "spread_across_methods_in_powers_of_ten": 2.9, "in_ωB97M-V": {"set_by": "the products' parting", "ΔH_kJ_per_mol": 328, "log10_of_the_prefactor_of_exp(−ΔH/RT)_per_s": 20.7}}}, "species": [{"species": "TiCp(OEt)3", "name": "(cyclopentadienyl)triethoxotitanium", "formula": "C11H20O3Ti", "spin": "singlet", "starts_relaxed": {"by the learned potential": 64, "by DFT, until clearly higher": 2}, "in_PBE0-D3(BJ)": {"bonds_to_the_centre": [{"ligand": "Cp", "count": 1, "binds": "by 5 of its 5 possible donor atoms", "distances_Å": {"Ti–C": [2.38, 2.382, 2.383, 2.392, 2.398]}, "sum_of_those_bonds'_orders": 1.08, "ligand's_intrinsic_charge_e": -0.36}, {"ligand": "OEt", "count": 3, "distances_Å": {"Ti–O": 1.802}, "bond_order": 0.97, "relaxed_force_constant_N_per_m": 331, "ligand's_intrinsic_charge_e": -0.36}], "angles_degrees": {"Cp–Ti–O": [114, 115], "O–Ti–O": [104, 105]}, "centre's_charge_e": {"intrinsic": 1.42, "Bader": 2.19}, "dipole_moment_D": 1.71, "highest_filled_level_eV": -6.81, "orbital_gap_eV": 6.24, "zero_point_energy_kJ_per_mol": 776.8, "entropy_at_298_K_J_per_mol_K": 585, "strongest_harmonic_infrared_bands_[cm⁻¹,km/mol]": [[827, 180], [1167, 165], [1182, 968], [1221, 144], [2979, 226]], "atoms_Å": "Ti 0.000 0.000 0.000; C -2.088 1.052 0.532; C -1.587 1.678 -0.622; C -0.385 2.333 -0.274; C -0.149 2.111 1.094; C -1.195 1.307 1.594; H -2.979 0.447 0.587; H -2.027 1.640 -1.607; H 0.262 2.873 -0.948; H 0.712 2.448 1.649; H -1.286 0.937 2.604; C -2.969 -2.558 -0.509; C -2.026 -2.248 0.635; O -0.919 -1.536 0.203; H -3.821 -3.145 -0.159; H -2.450 -3.125 -1.284; H -3.345 -1.637 -0.958; H -2.558 -1.688 1.419; H -1.683 -3.182 1.099; C -0.621 -0.585 -3.672; C 0.402 0.314 -3.011; O 0.623 -0.045 -1.689; H -0.762 -0.306 -4.718; H -1.584 -0.514 -3.161; H -0.296 -1.625 -3.629; H 1.356 0.253 -3.550; H 0.073 1.362 -3.068; C 1.237 -1.522 3.045; C 1.886 -0.351 2.335; O 1.477 -0.250 1.011; H 1.458 -2.453 2.521; H 1.605 -1.601 4.071; H 0.152 -1.404 3.075; H 2.977 -0.465 2.351; H 1.658 0.582 2.872"}}, {"species": "TiCp(OEt)2", "name": "(cyclopentadienyl)diethoxotitanium", "formula": "C9H15O2Ti", "spin": "doublet", "⟨S²⟩_in_ωB97M-V": 0.753, "starts_relaxed": {"by the learned potential": 40, "by DFT, until clearly higher": 3}, "in_PBE0-D3(BJ)": {"bonds_to_the_centre": [{"ligand": "Cp", "count": 1, "binds": "by 5 of its 5 possible donor atoms", "distances_Å": {"Ti–C": [2.345, 2.347, 2.356, 2.379, 2.383]}, "sum_of_those_bonds'_orders": 1.07, "ligand's_intrinsic_charge_e": -0.44}, {"ligand": "OEt", "count": 2, "distances_Å": {"Ti–O": 1.805}, "bond_order": 0.97, "relaxed_force_constant_N_per_m": 347, "ligand's_intrinsic_charge_e": -0.39}], "angles_degrees": {"Cp–Ti–O": [121, 124], "O–Ti–O": [115]}, "centre's_charge_e": {"intrinsic": 1.23, "Bader": 1.82}, "centre's_intrinsic_spin_population": 1.05, "dipole_moment_D": 0.76, "highest_filled_level_eV": -5.19, "orbital_gap_eV": 4.45, "zero_point_energy_kJ_per_mol": 590.0, "entropy_at_298_K_J_per_mol_K": 516, "strongest_harmonic_infrared_bands_[cm⁻¹,km/mol]": [[611, 127], [813, 138], [1194, 804], [1216, 140], [2988, 167]], "atoms_Å": "Ti 0.000 0.000 0.000; C -0.311 0.785 -2.189; C 0.968 1.233 -1.790; C 1.782 0.105 -1.579; C 1.015 -1.049 -1.850; C -0.274 -0.626 -2.243; H -1.158 1.411 -2.429; H 1.257 2.261 -1.631; H 2.805 0.118 -1.232; H 1.357 -2.070 -1.780; H -1.101 -1.272 -2.496; C -3.718 -1.058 -0.088; C -2.507 -1.820 0.408; O -1.406 -0.987 0.554; H -3.975 -0.256 0.606; H -4.580 -1.723 -0.184; H -3.517 -0.612 -1.064; H -2.268 -2.635 -0.289; H -2.732 -2.286 1.376; C 1.127 3.248 1.937; C 1.750 1.881 1.750; O 0.816 0.956 1.301; H 1.866 3.962 2.304; H 0.306 3.198 2.654; H 0.729 3.620 0.990; H 2.586 1.947 1.039; H 2.169 1.531 2.702"}}, {"species": "OEt", "name": "ethoxyl radical", "formula": "C2H5O", "smiles": "CC[O]", "spin": "doublet", "⟨S²⟩_in_ωB97M-V": 0.754}], "notes_on_the_results": {"doubts": ["ωB97M-V's reaction energy is 37 kJ/mol below CCSD(T)'s 383 (both electronic), so the main value is unsure."]}, "run_times": ["search over shapes, conformers and spins, with the learned potential OrbMol-v2, 3 runs (8 to 35 atoms): 22 to 1,076 s each on 4 vCPUs (AMD EPYC).", "PBE0-D3(BJ) relaxations and vibrations, in the DFT code, 2 runs (27 to 35 atoms): 630 to 803 s each on 16 vCPUs (AMD EPYC).", "single points in four functionals, with PBE0's charges and bond orders, in the DFT code, 2 runs (27 to 35 atoms): 285 to 305 s each on 16 vCPUs (AMD EPYC).", "PBE0-D3(BJ) relaxations and vibrations, in the DFT code (8 atoms): 45 s on 4 vCPUs (AMD EPYC).", "single points in four functionals, with PBE0's charges and bond orders, in the DFT code (8 atoms): 31 s on 4 vCPUs (AMD EPYC).", "CCSD(T) in a triple-zeta basis, and MP2 in a quadruple-zeta one, in the DFT code, 2 runs (27 to 35 atoms): 88 to 158 s each on one H200.", "CCSD(T) in a triple-zeta basis, and MP2 in a quadruple-zeta one, in the DFT code (8 atoms): 27 s on 8 vCPUs (AMD EPYC).", "PBE0-D3(BJ) single points of the two unrelaxed fragments, in the DFT code (27 atoms): 43 s on 8 vCPUs (AMD EPYC)."]}